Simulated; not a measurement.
{"formula": "Cs2MgS2", "space_group": "Ibam", "property": "orbital make-up of the electronic states", "method": {"name": "r²SCAN+rVV10, with Löwdin's projections of the states", "program": "our DFT code", "known_error": "In our tests on 61 crystals, our DFT code and VASP agreed within 0.05 eV on a centre and 1 point on a share nine times in ten, but another choice of orbitals often changes a share by 10 to 60% of itself, and typically moves a centre by 0.1 eV, or by 0.3 for an early metal's d and 0.7 for a metal's p."}, "notes": ["Our DFT code projects the states on free atoms' orbitals, made orthogonal by Löwdin's method, and our own script averages over energy, so counts and shares are approximate.", "A shell's centre is the mean energy of the middle 80% of its filled states, over all its element's atoms, and its marks are the means around their 10% and 90% points. Its count includes its share of the bonds, so a formally empty shell has one too.", "Energies are from the valence-band top, and states are counted down to −17 eV. A shell may have gaps between its marks, so its centre is a mean and needn't be a level. Weight in a distant band can pull a mark far out, and the centre too.", "The shares of the highest filled and the lowest empty state are means over any states that are degenerate with them. Those within 0.3 eV can differ, since a flatter band nearby can outweigh that state.", "The empty d shell of Cs isn't projected on, so the other atoms' shares take in part of that weight.", "These states are calculated without spin–orbit coupling, which would split Cs 5p.", "The remaining notes are on the crystal's structure and ground state.", "The gap in r²SCAN+rVV10 is typically 20 to 30% too narrow, by our tests."], "caution": "Some of these results are doubtful; see the notes after them.", "values": {"filled_shells": {"Cs 5p": {"electrons_per_atom": 6.0, "centre_eV": -8.1, "lower_mark_eV": -8.5, "upper_mark_eV": -7.8}, "S 3p": {"electrons_per_atom": 5.4, "centre_eV": -1.03, "lower_mark_eV": -2.3, "upper_mark_eV": -0.4}}, "shares_within_0.3_eV_of_the_valence_band_top_percent": {"S 3p": 96, "the rest": 4}, "shares_within_0.3_eV_of_the_conduction_band_bottom_percent": {"S 3p": 1, "the rest": 99}, "shares_of_the_highest_filled_state_percent": {"S 3p": 97, "the rest": 3}, "shares_of_the_lowest_empty_state_percent": {"the rest": 100}}, "structure": {"cell": {"a": 7.344, "b": 13.801, "c": 6.482}, "sites": [["Cs", "8j", 0.1548, 0.3489, 0], ["Mg", "4a", 0, 0, 0.25], ["S", "8j", 0.1788, 0.0956, 0]], "relaxed_in": "r²SCAN+rVV10", "starting_structure": "a calculated one, made by putting other elements into a structure from the Materials Project or the Crystallography Open Database and relaxing it with the learned potential PET-OMat"}, "ground_state": {"method": "r²SCAN+rVV10", "program": "our DFT code", "energy_above_hull_meV_per_atom": 0, "magnetic_order": "none"}, "notes_on_the_results": {"notes": ["The highest energy at which Cs 5p holds most of the states is −7.70 eV, and the next band begins 5.05 eV above that.", "The rest of the states lies in shells that aren't named, such as most elements' outer s, or in no orbital, as between the atoms. At the conduction-band bottom it is so large that the named shells are a poor description. Most metals' empty p shells aren't projected on, so their neighbours' counts and shares take in part of that weight."]}, "run_times": {"this_property": ["Our DFT code, r²SCAN+rVV10 single point with density of states (10 atoms, 5×5×5 k-mesh, 10×10×10 k-mesh for the density of states): 20 s on 16 vCPUs (AMD EPYC)."]}}